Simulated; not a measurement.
{"formula": "C17H13N3O", "space_group": "P-1", "property": "Bader charges", "method": {"name": "r²SCAN+rVV10, with Bader's analysis of the density", "program": "our DFT code", "known_error": "In our tests on over 100 crystals, our DFT code's and VASP's mean charges of an element differed by 0.01 e in the median, and by about 0.3 e at most, in perchlorates, where our DFT code's match a calculation with all the electrons."}, "notes": ["Sites are numbered by element in the order of the structure's list, and are given only where an element's atoms differ by 0.05 e or more.", "A Bader charge is not an oxidation state: in a salt it's usually smaller, and in an alloy it also counts how the atoms share the space.", "Our own script averages the atoms' charges, and gives any maximum of the density on a bond between two like atoms of a non-metal or metalloid to those atoms.", "The remaining notes are on the crystal's structure and ground state.", "In a crystal of molecules, the gap in r²SCAN+rVV10 was typically 35 to 45% narrower than by G₀W₀ in our tests."], "structure": {"cell": {"a": 8.016, "b": 9.11, "c": 9.36, "alpha": 75.16, "beta": 85.33, "gamma": 86.17}, "sites": [["C", "2i", -0.0049, 0.2041, 0.2097], ["C", "2i", 0.04, 0.4627, 0.3077], ["C", "2i", 0.0654, 0.5288, 0.8042], ["C", "2i", 0.0875, 0.6578, 0.8535], ["C", "2i", 0.1009, 0.1943, 0.3222], ["C", "2i", 0.1242, 0.3243, 0.3705], ["C", "2i", 0.2367, 0.3201, 0.4828], ["C", "2i", 0.2695, 0.135, 0.7397], ["C", "2i", 0.2699, 0.8991, 0.0277], ["C", "2i", 0.2743, 0.7806, 0.1547], ["C", "2i", 0.3418, 0.2268, 0.5957], ["C", "2i", 0.3665, 0.7875, 0.547], ["C", "2i", 0.392, 0.9015, 0.9116], ["C", "2i", 0.3984, 0.6645, 0.1688], ["C", "2i", 0.4805, 0.3317, 0.9471], ["C", "2i", 0.4826, 0.2144, 0.0754], ["C", "2i", 0.4935, 0.8454, 0.4259], ["H", "2i", 0.0233, 0.8957, 0.8291], ["H", "2i", 0.0575, 0.5622, 0.347], ["H", "2i", 0.1287, 0.4208, 0.8524], ["H", "2i", 0.1691, 0.6512, 0.9421], ["H", "2i", 0.1699, 0.0888, 0.3694], ["H", "2i", 0.1737, 0.9891, 0.0184], ["H", "2i", 0.1784, 0.7816, 0.243], ["H", "2i", 0.2587, 0.8673, 0.5436], ["H", "2i", 0.3248, 0.6782, 0.5384], ["H", "2i", 0.3837, 0.4218, 0.9386], ["H", "2i", 0.3867, 0.2105, 0.1641], ["H", "2i", 0.4027, 0.5734, 0.2693], ["H", "2i", 0.4189, 0.7667, 0.6551], ["O", "2i", 0.1332, 0.1551, 0.8025], ["N", "2i", 0.3044, 0.4002, 0.5506], ["N", "2i", 0.3907, 0.0205, 0.7822], ["N", "2i", 0.4685, 0.9654, 0.3199]], "relaxed_in": "r²SCAN+rVV10", "starting_structure": "a measured one from the Crystallography Open Database"}, "values": {"mean_charges_e": {"C": 0.18, "H": 0.07, "O": -1.23, "N": -0.92}, "charges_of_unlike_sites_e": {"C1": -0.02, "C2": -0.02, "C3": -0.01, "C4": -0.04, "C5": -0.04, "C6": 0.03, "C7": 0.62, "C8": 1.49, "C9": -0.01, "C10": -0.02, "C11": 0.19, "C12": -0.01, "C13": 0.34, "C14": -0.05, "C15": -0.04, "C16": -0.02, "C17": 0.67, "H1": 0.09, "H2": 0.08, "H3": 0.09, "H4": 0.08, "H5": 0.09, "H6": 0.1, "H7": 0.06, "H8": 0.04, "H9": 0.08, "H10": 0.05, "H11": 0.08, "H12": 0.05, "H13": 0.05, "N1": -1.02, "N2": -0.95, "N3": -0.8}, "mean_basin_volumes_Å3": {"C": 10.2, "H": 6.6, "O": 18.9, "N": 14.1}}, "ground_state": {"method": "r²SCAN+rVV10", "program": "our DFT code", "energy_above_hull_meV_per_atom": 275, "magnetic_order": "none"}, "notes_on_the_results": {"notes": ["The basins leave out 3% of the cell, where the density is under 0.001 electrons per bohr³.", "The remaining notes are on the crystal's structure and ground state.", "Its volume ends 6% smaller than in the measured structure from which it began. The calculation leaves out thermal and zero-point expansion."]}, "run_times": {"this_property": ["Our DFT code, r²SCAN+rVV10 single point with Bader charges (68 atoms, 64 k-points): 44 s on 16 vCPUs (AMD EPYC)."]}}